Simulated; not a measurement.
{"formula": "BiCdS2Br", "space_group": "C2/m", "property": "point defect", "of": {"defect": "Bi vacancy"}, "method": {"name": "HSE06 supercell at one k-point, with the atoms held where r²SCAN left them after a search in PBEsol, and corrected for its size", "program": "VASP 6.6.1, with our DFT code for the band gap and the permittivities, and pydefect 0.10.1 for the correction"}, "notes": ["Charges from +3 to −3 were calculated, in a supercell of 50 atoms whose images lie 9.7 Å apart. There, at one mean-value k-point, away from Γ, VASP relaxed 50 defect structures with PBEsol, and then, with r²SCAN, the best at each charge that the defect held. A relaxation stops, often at its first step in the second functional, once it is predicted to gain under 4 meV more in the first or 8 meV in the second, and that gain is counted. One that runs out of steps may have up to 50 meV left. The size correction (after Kumagai and Oba) uses a static permittivity of 15 to 53 by axis.", "At a charge of −1 or above, the vacancy's holes can bond the anions around it in many ways. So further starting structures brought those anions together, or moved one towards the empty site. The most promising new structures, if any, were also relaxed in r²SCAN, and count where it finds them clearly lower. A still lower one isn't ruled out.", "In such a compound of Bi, HSE06's gap may be too wide as well as too narrow, and the levels' depths err with it.", "The remaining notes are on the crystal's structure and ground state.", "Without spin–orbit coupling, the gap in r²SCAN of a compound of Pb, Bi or Po can be far wider than the real one, as it is in PbTe and Bi₂Te₃.", "With spin–orbit coupling a gap in r²SCAN is usually too narrow, so it needn't be nearer the real one than the gap without."], "caution": "Some of these results are doubtful; see the notes after them.", "values": {"host_band_gap_eV": 2.58, "stable_charges": [3, 1, -3], "further_charges_may_be_stable": true, "transition_levels": [{"charges": "+3/+1", "above_valence_band_eV": 0.65, "below_conduction_band_eV": 1.93}, {"charges": "+1/-3", "above_valence_band_eV": 1.4, "below_conduction_band_eV": 1.18}]}, "structure": {"cell": {"a": 13.073, "b": 4.03, "c": 9.656, "beta": 91.58}, "sites": [["Bi", "4i", 0.283, 0, 0.1941], ["Cd", "2a", 0, 0, 0], ["Cd", "2c", 0, 0, 0.5], ["S", "4i", 0.0812, 0, 0.7564], ["S", "4i", 0.3563, 0, 0.9464], ["Br", "4i", 0.3625, 0, 0.57]], "relaxed_in": "r²SCAN", "starting_structure": "a measured one from the Crystallography Open Database"}, "ground_state": {"method": "r²SCAN", "program": "our DFT code", "energy_above_hull_meV_per_atom": 0, "magnetic_order": "none"}, "notes_on_the_results": {"notes": ["VASP then ran HSE06 on seven of the defect's structures and on the perfect cell, with the atoms held. Those are the states that were stable in r²SCAN or might become so, and the hybrid hasn't tested any other charge. The valence-band top is the perfect cell's highest level, moved by r²SCAN's step from its k-point to the true top, and the gap of 2.6 eV is HSE06's by our DFT code. These values leave out spin–orbit coupling, which narrows the ground state's gap by 0.43 eV.", "As the Fermi level rises through the gap, the defect's charge goes from +3 to +1, then −3. (+3/+1) lies 0.65 eV above the valence-band top and 1.93 eV below the conduction-band bottom. It takes more than one electron at once (negative U), and there the charge +2 lies 0.23 eV higher. (+1/−3) lies 1.40 eV above the valence-band top and 1.18 eV below the conduction-band bottom. It takes more than one electron at once (negative U), and there the charge 0 lies 0.83 eV higher, −1 lies 0.08 eV higher and −2 lies 0.32 eV higher.", "Counting from the valence-band top, the study from r²SCAN's energies, in the same gap, has (+3/+1) at 0.57 eV; (+1/−3) at 1.33 eV.", "At a charge of −3, its 5 nearest S (at first 2.60 to 3.01 Å away) move about 0.05 Å outwards. At a charge of +1, one S atom nearby moves 2.4 Å, into the empty site, and then has 2 S at 2.09 Å. At a charge of +3, one S atom nearby moves 3.3 Å, into the empty site, and then has 3 S at 2.07 to 2.11 Å.", "At a charge of +3 it has in effect become S on Bi's site beside a vacancy of S. No barrier to that change was calculated, so a plain vacancy may persist, with other levels. Only the nearest neighbours are listed, so longer bonds may be left out."], "on_the_method": {"known_error": "This sort of defect wasn't checked systematically, but donors' levels deeper than 0.1 eV were 0.3 eV from measured ones on average, and anion vacancies' 0.5 eV."}}, "run_times": {"this_property": ["Our DFT code, r²SCAN single point, 2 runs (10 atoms): 8 s (40 k-points) and 15 s (162 k-points) on 4 vCPUs (AMD EPYC).", "Our DFT code, HSE06 single point with band energies (10 atoms, 48 k-points, bands at 1 k-point): 42 s on 16 vCPUs (AMD EPYC).", "Our DFT code, r²SCAN single point with band energies (10 atoms, 96 k-points, bands at 4 k-points): 19 s on 4 vCPUs (Intel Xeon).", "Our DFT code, r²SCAN DFPT Γ-point phonons, permittivity and Born charges with their ground state (10 atoms, 60 k-points, further k-points of its own for the field's response): 53 s on 16 vCPUs (AMD EPYC).", "pydefect, finite-size charge corrections, 58 runs: 2 to 4 s each on 4 vCPUs, summing to 2.6 min.", "Its runs, timed or not, include those on the perfect crystal, and the semilocal search for the defect's structures."]}}